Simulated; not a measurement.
{"formula": "V3W13", "space_group": "Amm2", "property": "plasma frequency and Fermi velocity", "method": {"name": "r²SCAN", "program": "The DFT code and BoltzTraP2 26.3.1", "known_error": "In our tests on 28 metals, its plasma frequencies missed the measured ones by 13% in the median and were mostly too high, most of all in the magnets Fe and FeSn, at 1.7 and 2.6 times the measured."}, "notes": ["BoltzTraP2 interpolated the bands from 6945 irreducible k-points. The sums over the Fermi surface are at 300 K, without spin–orbit coupling. The plasma frequency is Drude's, unscreened. All electrons are taken to have one mean free path λ, which isn't calculated. Correlations that make electrons heavier are left out."], "values": {"plasma_frequency_eV": 6.12, "rms_fermi_velocity_1e5_m_per_s": 7.74, "resistivity_times_mean_free_path_1e-16_ohm_m2": 11.5, "lowest_plasma_frequency_eV": 6.11, "highest_plasma_frequency_eV": 6.13, "resistivity_times_mean_free_path_along_best_axis_1e-16_ohm_m2": 11.4, "resistivity_times_mean_free_path_along_worst_axis_1e-16_ohm_m2": 11.6}, "structure": {"cell": {"a": 6.273, "b": 8.849, "c": 8.879}, "sites": [["V", "2a", 0, 0, 0], ["V", "4c", 0.2492, 0, 0.2481], ["W", "2a", 0, 0, 0.496], ["W", "2b", 0.5, 0, 0.0015], ["W", "2b", 0.5, 0, 0.497], ["W", "4c", 0.2488, 0, 0.7497], ["W", "4d", 0, 0.2469, 0.2486], ["W", "4e", 0.5, 0.2469, 0.249], ["W", "8f", 0.2486, 0.2484, 0.9988]], "relaxed_in": "r²SCAN", "starting_structure": "a calculated one from the Alexandria database"}, "ground_state": {"method": "r²SCAN", "program": "dft", "energy_above_hull_meV_per_atom": 8, "magnetic_order": "none"}, "notes_on_the_results": {"notes": ["The plasma frequency is 6.13 eV along c, 6.11 along a and 6.11 along b, with a root mean square of 6.12. On their own k-mesh, these sums have 0.37 states per eV and atom at the Fermi level.", "The resistivity times λ is 11.4 × 10⁻¹⁶ Ω m² along c, 11.5 along a and 11.6 along b, with a harmonic mean of 11.5."]}, "run_times": {"this_property": ["r²SCAN single point with band energies, 23 runs (16 atoms, 200 k-points): from 18 s (bands at 63 k-points) to 2.5 min (bands at 772 k-points) on 16 vCPUs, summing to 29 min.", "BoltzTraP2, band interpolation and Boltzmann transport, 5 runs (16 atoms): from 11 s (16 bands, 63 irreducible k-points) to 44 s (17 bands, 2,538 irreducible k-points) on 4 vCPUs (Intel Xeon), summing to 1.7 min.", "BoltzTraP2, band interpolation and Boltzmann transport (16 atoms, 17 bands, 6,945 irreducible k-points): 2.7 min on 32 vCPUs (Intel Xeon).", "Together these used 9.3 vCPU-hours."]}}